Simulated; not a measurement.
{"formula": "SmAuSn", "space_group": "P6_3mc", "property": "phonon spectrum", "method": {"name": "harmonic phonons by finite displacements in r²SCAN", "program": "Our DFT code for the forces and phonopy 4.13 for the interpolation, with our own scripts for the force constants and sums", "known_error": "In our tests on crystals that r²SCAN makes metals without moments, the entropy at 298 K was typically 2% from the measured one and at worst 13% too low (13 crystals), the highest optical frequency at Γ, without any longitudinal shift, typically 4% and at worst 14% (14), and the zone's boundary wasn't tested."}, "notes": ["The force constants are from frozen waves at 8 distinct wavevectors, on a superlattice that is at least 15 Å across.", "The electrons are smeared by 0.15 eV, which weakens any anomaly that comes from the Fermi surface.", "The sums over the modes are given whether or not the crystal survives to each temperature, and leave out anharmonicity, thermal expansion and the electrons' part.", "The sums also lack the part of the 4f electrons that are held in the core.", "The k-points can move a metal's low modes far: in our tests a denser mesh raised one by half in one metal, and made a large imaginary one real in another.", "An instability that the Fermi surface causes between the calculated wavevectors could be missed, as could a weak one to a uniform strain.", "The Debye temperature is that of a Debye spectrum with the same mean frequency, and can lie far from the usual one, which rests on the sound waves.", "The dispersion's lines are in the reciprocal axes of the conventional cell, and run from Γ up to the wave that doubles the primitive cell. A point with * is interpolated, which is least sure for the lowest branches, and can make a real mode imaginary.", "Our tests of these vibrations against measurement had no crystal with a partly filled 4f shell in the core.", "The values leave out spin–orbit coupling.", "The remaining notes are on the crystal's structure and ground state.", "A real form can lie above another if it is made at high pressure or temperature. DFT can also misrank two forms, as r²SCAN puts rutile above anatase, and hcp Co above bcc.", "Sm is calculated as trivalent, with its 4f electrons held in the core, so their moment and levels are left out. Its PAW file is pslibrary's, regenerated with an added f projector that was set by agreement with VASP.", "The ground state's values with spin–orbit coupling are our DFT code's without it, plus the changes that VASP finds in r²SCAN, since our DFT code can't add it with our PAW files that hold 4f electrons in the core."], "structure": {"cell": {"a": 4.712, "c": 7.588}, "sites": [["Sm", "2a", 0, 0, 0], ["Au", "2b", "1/3", "2/3", 0.1769], ["Sn", "2b", "1/3", "2/3", 0.775]], "relaxed_in": "r²SCAN", "starting_structure": "a calculated one from the Materials Project"}, "values": {"has_imaginary_modes": false, "highest_frequency_cm-1": 166, "optical_frequencies_at_gamma_cm-1": [63, 63, 65, 78, 105, 105, 113, 113, 120, 123, 144, 152, 152, 153, 153], "frequencies_at_zone_boundary_cm-1": {"M": [44, 47, 51, 67, 70, 75, 76, 87, 97, 99, 116, 119, 135, 145, 150, 150, 165, 166], "A": [45, 45, 45, 45, 55, 55, 98, 98, 110, 110, 110, 110, 131, 131, 152, 152, 152, 152], "L": [47, 47, 56, 56, 74, 74, 91, 91, 102, 102, 103, 103, 141, 141, 159, 159, 160, 160]}, "dispersion_cm-1": {"(ζ, 0, 0)": {"ζ = 0": [0, 0, 0, 63, 63, 65, 78, 105, 105, 113, 113, 120, 123, 144, 152, 152, 153, 153], "ζ = 1/8*": [19, 22, 37, 62, 64, 66, 78, 97, 102, 110, 115, 125, 128, 139, 150, 151, 157, 157], "ζ = 1/4*": [34, 39, 54, 66, 66, 67, 81, 92, 95, 102, 117, 125, 129, 138, 149, 151, 160, 162], "ζ = 3/8*": [44, 44, 52, 67, 68, 72, 83, 89, 93, 101, 116, 118, 132, 144, 150, 150, 163, 165], "ζ = 1/2": [44, 47, 51, 67, 70, 75, 76, 87, 97, 99, 116, 119, 135, 145, 150, 150, 165, 166]}, "(ζ, ζ, 0)": {"ζ = 0": [0, 0, 0, 63, 63, 65, 78, 105, 105, 113, 113, 120, 123, 144, 152, 152, 153, 153], "ζ = 1/6": [41, 42, 54, 62, 67, 70, 83, 88, 101, 106, 108, 123, 132, 139, 146, 156, 161, 161], "ζ = 1/4*": [47, 48, 56, 59, 69, 74, 88, 89, 97, 99, 113, 113, 137, 144, 148, 159, 162, 164], "ζ = 1/3": [48, 48, 52, 70, 70, 73, 85, 85, 98, 104, 109, 109, 142, 142, 157, 158, 158, 165], "ζ = 1/2": [44, 47, 51, 67, 70, 75, 76, 87, 97, 99, 116, 119, 135, 145, 150, 150, 165, 166]}, "(0, 0, ζ)": {"ζ = 0": [0, 0, 0, 63, 63, 65, 78, 105, 105, 113, 113, 120, 123, 144, 152, 152, 153, 153], "ζ = 1/8*": [12, 12, 17, 61, 61, 65, 79, 106, 106, 113, 113, 119, 123, 143, 152, 152, 153, 153], "ζ = 1/4*": [24, 24, 33, 58, 58, 63, 83, 107, 107, 112, 112, 114, 125, 140, 152, 152, 153, 153], "ζ = 3/8*": [35, 35, 46, 52, 52, 60, 90, 107, 108, 108, 111, 111, 128, 136, 152, 152, 153, 153], "ζ = 1/2": [45, 45, 45, 45, 55, 55, 98, 98, 110, 110, 110, 110, 131, 131, 152, 152, 152, 152]}}, "density_of_states": {"bin_width_cm-1": 10, "percent_of_modes": [0, 0, 1, 1, 10, 7, 7, 8, 6, 9, 9, 7, 3, 8, 4, 13, 7]}, "mean_frequency_cm-1": 103, "mean_frequency_by_element_cm-1": {"Sm": 105, "Au": 76, "Sn": 127}, "debye_temperature_of_the_mean_frequency_K": 197, "widest_gap_cm-1": 0, "zero_point_energy_meV_per_atom": 19.1, "vibrational_free_energy_meV_per_atom": {"50 K": 18, "100 K": 10, "200 K": -19, "298 K": -60, "600 K": -231, "1000 K": -517}, "vibrational_entropy_J_per_K_mol_atoms": {"50 K": 7.9, "100 K": 19.8, "200 K": 35.4, "298 K": 45.0, "600 K": 62.2, "1000 K": 74.9}, "isochoric_heat_capacity_J_per_K_mol_atoms": {"50 K": 13.1, "100 K": 20.5, "200 K": 23.7, "298 K": 24.4, "600 K": 24.8, "1000 K": 24.9}, "isochoric_specific_heat_at_298_K_J_per_g_K": 0.157, "mean_on_site_force_constant_N_per_m": {"Sm": 108, "Au": 79, "Sn": 122}, "rms_displacement_along_one_axis_at_298_K_Å": {"Sm": 0.084, "Au": 0.101, "Sn": 0.082}, "rms_displacement_along_one_axis_at_0_K_Å": {"Sm": 0.035, "Au": 0.037, "Sn": 0.036}, "rms_displacement_by_axis_at_298_K_Å": {"Sm": {"c": 0.082, "perpendicular to c": 0.085}, "Au": {"c": 0.12, "perpendicular to c": 0.09}, "Sn": {"c": 0.086, "perpendicular to c": 0.08}}}, "ground_state": {"method": "r²SCAN", "program": "our DFT code", "energy_above_hull_meV_per_atom": 34, "magnetic_order_without_4f_moments": "none"}, "notes_on_the_results": {"notes": ["The zone's boundary is listed only where a wave doubles the cell. The softest mode there has 82% of its kinetic energy on Au and 12% on Sm, and moves the atoms mostly along c. Au moves furthest.", "The spectrum has no gap wider than 6 cm⁻¹.", "The remaining notes are on the crystal's structure and ground state.", "The crystal lies 34 meV per atom above another structure of this formula, one from the Materials Project in space group F-43m."]}, "run_times": {"this_property": ["Our DFT code, r²SCAN single point (6 atoms, 864 k-points): 47 s on 4 vCPUs (Intel Xeon).", "Our DFT code, r²SCAN single point, 37 runs: from 17 s (6 atoms, 864 k-points) to 14 min (36 atoms, 144 k-points) on 16 vCPUs, summing to 2.2 h.", "phonopy, phonon spectrum and thermal properties from given force constants (6 atoms): 2 s on 4 vCPUs (AMD EPYC).", "phonopy, phonon density of states from given force constants (6 atoms): 2 s on 4 vCPUs (AMD EPYC).", "phonopy, phonon dispersion from given force constants (6 atoms): 2 s on 4 vCPUs (AMD EPYC).", "Together these used 35 vCPU-hours."]}}